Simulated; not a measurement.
{"series": "recombinative desorption, as the site changes (reaction: Cl* + H* → HCl(g); crystal: Si; face: (001)-2×1; cover of the other sites: none; strain: strained by −3.0% in its plane)", "what_changes": "the site", "about": "These values are gathered from the members' own records, and the series may have further members that aren't given here. A pair of members is compared in the methods that have both. The methods disagree on it if two put it in opposite orders, each by more than any stated margin, and it's otherwise too close to tell if one is within that margin. Signs are counted likewise. A percentage is null where the mean size is within the margin. Agreement between methods doesn't show that they're right.", "quantities": [{"quantity": "the largest rise on the whole way from the reactants to the products, any desorption included, in eV", "methods_and_checks": ["Plane-wave PAW DFT on slabs in the DFT code, with no zero-point terms. A learned potential proposed the structures, r²SCAN+rVV10 converged them, and any other method is a single point on those. This sort of step missed our check against measurements. Against 6 measured barriers to the desorption of H₂ from Si, Ge and diamond, and of HCl and HBr from Ge, with zero-point terms added and the lowest of our mechanisms for each, r²SCAN+rVV10 was off by 0.33 eV on average (15% of their mean size), and too high in 4. On the same structures the error was 0.34 eV (15%) in HSE06-D3(BJ), 0.43 eV (19%) in rev-vdW-DF2, 0.49 eV (21%) in RPBE. Of 8 differences over 0.3 eV between those cases, r²SCAN+rVV10 had the right sign in 8, and was off by 0.63 eV (39%) on average. Most of the references rest on desorption peaks with an assumed prefactor, and are uncertain by about 15%. The largest misses, on diamond, are each for one mechanism. RPBE has no dispersion term, so can put a state that dispersion binds, as it does a large adsorbed molecule, far too high. The methods' agreement is therefore also counted without it."], "members": [{"member": "at neighbouring atoms of two dimers in one row (Si–Cl and Si–H)", "note": "No saddle was found. Its own record lists a doubt.", "r²SCAN+rVV10": 2.64, "HSE06-D3(BJ)": 2.54, "rev-vdW-DF2": 2.19, "RPBE": 1.83}, {"member": "at the two atoms of one dimer (Si–Cl and Si–H)", "note": "No saddle was found.", "r²SCAN+rVV10": 2.85, "HSE06-D3(BJ)": 2.79, "rev-vdW-DF2": 2.59, "RPBE": 2.22}], "agreement": {"margin": 0.03, "all methods but RPBE": {"on_each_member's_sign": {"agree": 2, "disagree": 0}, "on_each_pair's_order": {"agree": 1, "disagree": 0}}, "all methods": {"on_each_member's_sign": {"agree": 2, "disagree": 0}, "on_each_pair's_order": {"agree": 1, "disagree": 0}}, "HSE06-D3(BJ) against r²SCAN+rVV10": {"on_each_member's_sign": {"agree": 2, "disagree": 0}, "on_each_pair's_order": {"agree": 1, "disagree": 0}, "mean_difference": -0.08, "mean_absolute_difference_as_percent_of_the_mean_size": 2.9, "mean_absolute_difference_in_changes_between_members_as_percent_of_their_mean_size": 19.0}, "rev-vdW-DF2 against r²SCAN+rVV10": {"on_each_member's_sign": {"agree": 2, "disagree": 0}, "on_each_pair's_order": {"agree": 1, "disagree": 0}, "mean_difference": -0.355, "mean_absolute_difference_as_percent_of_the_mean_size": 12.9, "mean_absolute_difference_in_changes_between_members_as_percent_of_their_mean_size": 90.5}, "RPBE against r²SCAN+rVV10": {"on_each_member's_sign": {"agree": 2, "disagree": 0}, "on_each_pair's_order": {"agree": 1, "disagree": 0}, "mean_difference": -0.72, "mean_absolute_difference_as_percent_of_the_mean_size": 26.2, "mean_absolute_difference_in_changes_between_members_as_percent_of_their_mean_size": 85.7}}}, {"quantity": "the reaction energy, in eV", "methods_and_checks": ["Plane-wave PAW DFT on slabs in the DFT code, with no zero-point terms. A learned potential proposed the structures, r²SCAN+rVV10 converged them, and any other method is a single point on those. This sort of step missed our check against measurements. Against 6 measured barriers to the desorption of H₂ from Si, Ge and diamond, and of HCl and HBr from Ge, with zero-point terms added and the lowest of our mechanisms for each, r²SCAN+rVV10 was off by 0.33 eV on average (15% of their mean size), and too high in 4. On the same structures the error was 0.34 eV (15%) in HSE06-D3(BJ), 0.43 eV (19%) in rev-vdW-DF2, 0.49 eV (21%) in RPBE. Of 8 differences over 0.3 eV between those cases, r²SCAN+rVV10 had the right sign in 8, and was off by 0.63 eV (39%) on average. Most of the references rest on desorption peaks with an assumed prefactor, and are uncertain by about 15%. The largest misses, on diamond, are each for one mechanism. RPBE has no dispersion term, so can put a state that dispersion binds, as it does a large adsorbed molecule, far too high. The methods' agreement is therefore also counted without it."], "members": [{"member": "at neighbouring atoms of two dimers in one row (Si–Cl and Si–H)", "note": "Its own record lists a doubt.", "r²SCAN+rVV10": 2.64, "HSE06-D3(BJ)": 2.54, "rev-vdW-DF2": 2.19, "RPBE": 1.83}, {"member": "at the two atoms of one dimer (Si–Cl and Si–H)", "r²SCAN+rVV10": 2.85, "HSE06-D3(BJ)": 2.79, "rev-vdW-DF2": 2.59, "RPBE": 2.22}], "agreement": {"margin": 0.03, "all methods but RPBE": {"on_each_member's_sign": {"agree": 2, "disagree": 0}, "on_each_pair's_order": {"agree": 1, "disagree": 0}}, "all methods": {"on_each_member's_sign": {"agree": 2, "disagree": 0}, "on_each_pair's_order": {"agree": 1, "disagree": 0}}, "HSE06-D3(BJ) against r²SCAN+rVV10": {"on_each_member's_sign": {"agree": 2, "disagree": 0}, "on_each_pair's_order": {"agree": 1, "disagree": 0}, "mean_difference": -0.08, "mean_absolute_difference_as_percent_of_the_mean_size": 2.9, "mean_absolute_difference_in_changes_between_members_as_percent_of_their_mean_size": 19.0}, "rev-vdW-DF2 against r²SCAN+rVV10": {"on_each_member's_sign": {"agree": 2, "disagree": 0}, "on_each_pair's_order": {"agree": 1, "disagree": 0}, "mean_difference": -0.355, "mean_absolute_difference_as_percent_of_the_mean_size": 12.9, "mean_absolute_difference_in_changes_between_members_as_percent_of_their_mean_size": 90.5}, "RPBE against r²SCAN+rVV10": {"on_each_member's_sign": {"agree": 2, "disagree": 0}, "on_each_pair's_order": {"agree": 1, "disagree": 0}, "mean_difference": -0.72, "mean_absolute_difference_as_percent_of_the_mean_size": 26.2, "mean_absolute_difference_in_changes_between_members_as_percent_of_their_mean_size": 85.7}}}]}